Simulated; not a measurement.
{"series": "Si in conducting borides, oxides and phosphides, on a metal's site", "what_changes": "the host", "about": "These values are gathered from the members' own records, and the series may have further members that aren't given here. A pair of members is compared in the methods that have both. The methods disagree on it if two put it in opposite orders, each by more than any stated margin, and it's otherwise too close to tell if one is within that margin. Signs are counted likewise. A percentage is null where the mean size is within the margin. Agreement between methods doesn't show that they're right.", "quantities": [{"quantity": "the solution energy from the guest's element, with the replaced atom going to its own pure element, in eV", "methods_and_checks": [{"for": ["TiB₂ (Ti site)", "ZrB₂ (Zr site)", "NbB₂ (Nb site)", "MoP (Mo site)", "HfB₂ (Hf site)", "TaB₂ (Ta site)", "IrO₂ (Ir site)"], "about": "Calculated in the DFT code at 0 K, at r²SCAN's structures, which began from a learned potential's search. The other methods are single points. These solution energies haven't been checked against measurements."}, {"for": ["RuO₂ (Ru site)"], "about": "The other methods are single points. These solution energies haven't been checked against measurements."}], "members": [{"member": "TiB₂ (Ti site)", "note": "Its own record lists a doubt.", "r²SCAN": 6.37, "PBEsol": 5.86, "RPBE": 5.88, "optB86b-vdW": 6.06}, {"member": "ZrB₂ (Zr site)", "note": "Its own record lists a doubt.", "r²SCAN": 6.35, "PBEsol": 5.94, "RPBE": 5.86, "optB86b-vdW": 6.03}, {"member": "NbB₂ (Nb site)", "note": "Its own record lists a doubt.", "r²SCAN": 5.1, "PBEsol": 4.67, "RPBE": 4.59, "optB86b-vdW": 4.71}, {"member": "MoP (Mo site)", "r²SCAN": 4.17, "PBEsol": 3.76, "RPBE": 3.7, "optB86b-vdW": 3.77}, {"member": "RuO₂ (Ru site)"}, {"member": "HfB₂ (Hf site)", "note": "Its own record lists a doubt.", "r²SCAN": 6.59, "PBEsol": 6.1, "RPBE": 5.91, "optB86b-vdW": 6.15}, {"member": "TaB₂ (Ta site)", "note": "Its own record lists a doubt.", "r²SCAN": 4.63, "PBEsol": 4.2, "RPBE": 4.04, "optB86b-vdW": 4.22}, {"member": "IrO₂ (Ir site)", "r²SCAN": -4.65, "PBEsol": -4.68, "RPBE": -4.22, "optB86b-vdW": -4.57}]}, {"quantity": "the migration barrier of the guest and a vacancy as a pair, along the easiest direction, in eV", "methods_and_checks": [{"for": ["TiB₂ (Ti site)", "ZrB₂ (Zr site)", "NbB₂ (Nb site)", "MoP (Mo site)", "HfB₂ (Hf site)", "TaB₂ (Ta site)", "IrO₂ (Ir site)"], "about": "Calculated in the DFT code at 0 K, at r²SCAN's structures, which began from a learned potential's search. The other methods are single points. In compounds, activation energies were on average 51% off the measured ones, and 9 of 10 were too high. That misses our mark for the values."}, {"for": ["RuO₂ (Ru site)"], "about": "The other methods are single points. In compounds, activation energies were on average 51% off the measured ones, and 9 of 10 were too high. That misses our mark for the values."}], "members": [{"member": "TiB₂ (Ti site)", "note": "A host atom's hop limits the path, and atoms can take wrong sites well under its top. Cycles with two host atoms on wrong sites weren't tried, so the barrier is an upper bound. Its own record lists a doubt.", "r²SCAN": 4.85, "PBEsol": 5.0, "RPBE": 4.57, "optB86b-vdW": 4.79}, {"member": "ZrB₂ (Zr site)", "note": "Its own record lists a doubt.", "r²SCAN": 4.52, "PBEsol": 4.57, "RPBE": 4.28, "optB86b-vdW": 4.45}, {"member": "NbB₂ (Nb site)", "note": "A host atom's hop limits the path, and atoms can take wrong sites well under its top. Cycles with two host atoms on wrong sites weren't tried, so the barrier is an upper bound. Its own record lists a doubt.", "r²SCAN": 4.12, "PBEsol": 4.43, "RPBE": 4.04, "optB86b-vdW": 4.17}, {"member": "MoP (Mo site)", "note": "Its own record lists a doubt.", "r²SCAN": 3.54, "PBEsol": 3.67, "RPBE": 3.36, "optB86b-vdW": 3.55}, {"member": "RuO₂ (Ru site)"}, {"member": "HfB₂ (Hf site)", "note": "Its own record lists a doubt.", "r²SCAN": 4.86, "PBEsol": 4.88, "RPBE": 4.49, "optB86b-vdW": 4.72}, {"member": "TaB₂ (Ta site)", "note": "A host atom's hop limits the path, and atoms can take wrong sites well under its top. Cycles with two host atoms on wrong sites weren't tried, so the barrier is an upper bound. Its own record lists a doubt.", "r²SCAN": 4.48, "PBEsol": 4.72, "RPBE": 4.28, "optB86b-vdW": 4.44}, {"member": "IrO₂ (Ir site)", "r²SCAN": 4.34, "PBEsol": 4.17, "RPBE": 3.66, "optB86b-vdW": 4.01}]}, {"quantity": "the activation energy at a fixed concentration of vacancies, in eV", "methods_and_checks": [{"for": ["TiB₂ (Ti site)", "ZrB₂ (Zr site)", "NbB₂ (Nb site)", "MoP (Mo site)", "HfB₂ (Hf site)", "TaB₂ (Ta site)", "IrO₂ (Ir site)"], "about": "Calculated in the DFT code at 0 K, at r²SCAN's structures, which began from a learned potential's search. The other methods are single points. In compounds, activation energies were on average 51% off the measured ones, and 9 of 10 were too high. That misses our mark for the values."}, {"for": ["RuO₂ (Ru site)"], "about": "The other methods are single points. In compounds, activation energies were on average 51% off the measured ones, and 9 of 10 were too high. That misses our mark for the values."}], "members": [{"member": "TiB₂ (Ti site)", "note": "A host atom's hop limits the path, and atoms can take wrong sites well under its top. Cycles with two host atoms on wrong sites weren't tried, so the barrier is an upper bound. Its own record lists a doubt.", "r²SCAN": 4.1, "PBEsol": 4.43, "RPBE": 3.89, "optB86b-vdW": 4.1}, {"member": "ZrB₂ (Zr site)", "note": "Its own record lists a doubt.", "r²SCAN": 3.32, "PBEsol": 3.63, "RPBE": 3.3, "optB86b-vdW": 3.43}, {"member": "NbB₂ (Nb site)", "note": "A host atom's hop limits the path, and atoms can take wrong sites well under its top. Cycles with two host atoms on wrong sites weren't tried, so the barrier is an upper bound. Its own record lists a doubt.", "r²SCAN": 3.39, "PBEsol": 3.93, "RPBE": 3.52, "optB86b-vdW": 3.6}, {"member": "MoP (Mo site)", "note": "Its own record lists a doubt.", "r²SCAN": 2.84, "PBEsol": 3.21, "RPBE": 2.83, "optB86b-vdW": 3.0}, {"member": "RuO₂ (Ru site)"}, {"member": "HfB₂ (Hf site)", "note": "Its own record lists a doubt.", "r²SCAN": 3.63, "PBEsol": 3.97, "RPBE": 3.58, "optB86b-vdW": 3.73}, {"member": "TaB₂ (Ta site)", "note": "A host atom's hop limits the path, and atoms can take wrong sites well under its top. Cycles with two host atoms on wrong sites weren't tried, so the barrier is an upper bound. Its own record lists a doubt.", "r²SCAN": 3.66, "PBEsol": 4.17, "RPBE": 3.7, "optB86b-vdW": 3.79}, {"member": "IrO₂ (Ir site)", "r²SCAN": 4.32, "PBEsol": 4.17, "RPBE": 3.64, "optB86b-vdW": 4.0}]}, {"quantity": "the binding energy of the lowest pair of the guest and a vacancy, positive where they attract, in eV", "methods_and_checks": [{"for": ["TiB₂ (Ti site)", "ZrB₂ (Zr site)", "NbB₂ (Nb site)", "MoP (Mo site)", "HfB₂ (Hf site)", "TaB₂ (Ta site)", "IrO₂ (Ir site)"], "about": "Calculated in the DFT code at 0 K, at r²SCAN's structures, which began from a learned potential's search. The other methods are single points. In compounds, activation energies were on average 51% off the measured ones, and 9 of 10 were too high. That misses our mark for the values."}, {"for": ["RuO₂ (Ru site)"], "about": "The other methods are single points. In compounds, activation energies were on average 51% off the measured ones, and 9 of 10 were too high. That misses our mark for the values."}], "members": [{"member": "TiB₂ (Ti site)", "note": "A host atom's hop limits the path, and atoms can take wrong sites well under its top. Cycles with two host atoms on wrong sites weren't tried, so the barrier is an upper bound. Its own record lists a doubt.", "r²SCAN": 0.75, "PBEsol": 0.57, "RPBE": 0.68, "optB86b-vdW": 0.69}, {"member": "ZrB₂ (Zr site)", "note": "Its own record lists a doubt.", "r²SCAN": 1.2, "PBEsol": 0.94, "RPBE": 0.98, "optB86b-vdW": 1.03}, {"member": "NbB₂ (Nb site)", "note": "A host atom's hop limits the path, and atoms can take wrong sites well under its top. Cycles with two host atoms on wrong sites weren't tried, so the barrier is an upper bound. Its own record lists a doubt.", "r²SCAN": 0.73, "PBEsol": 0.5, "RPBE": 0.52, "optB86b-vdW": 0.57}, {"member": "MoP (Mo site)", "note": "Its own record lists a doubt.", "r²SCAN": 0.7, "PBEsol": 0.47, "RPBE": 0.53, "optB86b-vdW": 0.54}, {"member": "RuO₂ (Ru site)"}, {"member": "HfB₂ (Hf site)", "note": "Its own record lists a doubt.", "r²SCAN": 1.23, "PBEsol": 0.91, "RPBE": 0.9, "optB86b-vdW": 0.99}, {"member": "TaB₂ (Ta site)", "note": "A host atom's hop limits the path, and atoms can take wrong sites well under its top. Cycles with two host atoms on wrong sites weren't tried, so the barrier is an upper bound. Its own record lists a doubt.", "r²SCAN": 0.81, "PBEsol": 0.56, "RPBE": 0.57, "optB86b-vdW": 0.65}, {"member": "IrO₂ (Ir site)", "r²SCAN": 0.02, "PBEsol": 0.01, "RPBE": 0.02, "optB86b-vdW": 0.01}]}]}